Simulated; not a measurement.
{"material": "MgCu₂ on Ge(110)", "family": "metallic compounds on silicon and germanium", "design": {"semiconductor": "Ge", "face": "(110)", "contact": "MgCu2"}, "name": "MgCu₂ on Ge(110)", "semiconductor": "Ge", "semiconductor_face": "(110)", "contact": "MgCu2", "contact_structure": "relaxed from COD 1524810", "contact_space_group": "Fd-3m", "spin": "none, so any magnetic order is left out", "terminating_element": null, "segregated_element": null, "method": "Periodic cells of alternating semiconductor and contact, each with two interfaces and its own orientation of the contact, which takes the strain. The learned potential PET-MAD chose each cell's endings and arrangement. Our DFT code then relaxed all but the semiconductor's middle in r²SCAN (PAW, 480 eV). A barrier joins r²SCAN's Fermi level to the bulk's HSE06 band edges through the electrostatic potential in that middle, with spin–orbit coupling in the valence edge. It and the interface energy are means of the cell's two interfaces. The interface energy is against the bulk semiconductor and the strained contact, whose strain energy is the learned potential's, at the chemical potentials given, which are in the middle of any range that is left free, and against the pure element for any added atoms. That with no reservoir has each cell at the potentials that favour it least, of those that the two crystals allow. A relaxation has settled once its forces are under 0.12 eV/Å and the next step promises under 0.03 eV, or once they are under 0.35 eV/Å and two steps have gained under 0.03 eV.", "check_against_measurements": {"summary": "This method failed its comparison with measurements on such contacts. Against published barriers of 12 compound contacts on Si and Ge, half of them sputtered nitrides and most with one reading, it was 0.30 eV off (root mean square). The difference between two contacts was 0.36 eV off, which is worse than the 0.26 eV of predicting none, and had the right sign in only 7 of 18 pairs that differ by 0.2 eV or more. Three of the nitrides, including the worst miss, had an amorphous layer at the interface, which the calculation lacks, but it fails without them too. SiGe and interface energies are unchecked. So these values are this method's, and aren't known to be a real contact's.", "properties": {}}, "known_limit": "In the comparison with measurements, six of the seven contacts on Ge whose electron barriers were calculated under 0.35 eV measure 0.49 to 0.60 eV. So a low calculated electron barrier on Ge, or a high one for holes, is probably not a real contact's.", "notes": ["every interface is clean and at 0 K; the search lets the outer 3 to 4 Å of each crystal mix, which for a reactive metal can take up most or all of the contact, as that may be only 11 Å thick", "the search is short and can miss the lowest arrangement, and the barriers have no image lowering or band bending", "the k-mesh is shifted to leave out the zone's centre, so states at a band's very edge aren't sampled; a negative barrier means that the Fermi level lies in the band, and its size is rough", "VASP supplied the band edges' small steps from the k-mesh to the true extrema, and the spin–orbit shift"], "caution": "Some of these results are doubtful; see the notes after them.", "electron_barrier_eV": 0.51, "hole_barrier_eV": 0.14, "hse06_band_gap_eV": 0.65, "interface_energy_J_per_m2": 0.66, "interface_energy_with_no_reservoir_J_per_m2": 0.79, "values_are": "means over the cells", "cells_without_a_result": 0, "barrier_standard_error_eV": 0.14, "barrier_standard_error_is": "from the 0.14 eV by which such a contact's cells usually scatter", "chemical_potentials_against_the_elements_eV": {"Ge": 0.0, "Mg": -0.19, "Cu": -0.1}, "cells": [{"contact_face": "(110)", "contact_strains_percent": [-0.1, -0.1], "area_angstrom2": 68.3, "formula": "Cu43Ge79Mg27", "electron_barrier_eV": 0.51, "hole_barrier_eV": 0.14, "interface_energy_J_per_m2": 0.66, "rough_electron_barriers_at_the_semiconductors_upper_and_lower_faces_from_the_field_in_its_middle_eV": [0.43, 0.59], "k_mesh": [4, 4, 1], "largest_force_eV_per_angstrom": 0.046, "relaxation_settled": true, "thickest_mixed_layer_angstrom": 2.7, "contact_atoms": 70, "contact_atoms_over_3.6_angstrom_from_the_semiconductors": 43, "structure_from_the_learned_potential": {"lattice_angstrom": [[4.013, 5.676, 0.0], [-8.027, 5.676, 0.0], [-1.714, 2.903, 40.958]], "species": ["Mg", "Mg", "Mg", "Mg", "Cu", "Cu", "Cu", "Cu", "Cu", "Cu", "Cu", "Cu", "Mg", "Mg", "Mg", "Mg", "Ge", "Cu", "Cu", "Cu", "Ge", "Mg", "Ge", "Ge", "Ge", "Ge", "Mg", "Ge", "Ge", "Ge", "Ge", "Ge", "Ge", "Ge", "Ge", "Ge", "Ge", "Ge", "Ge", "Ge", "Ge", "Ge", "Ge", "Ge", "Ge", "Ge", "Ge", "Ge", "Ge", "Ge", "Ge", "Ge", "Ge", "Ge", "Ge", "Ge", "Ge", "Ge", "Ge", "Ge", "Ge", "Ge", "Ge", "Ge", "Ge", "Ge", "Ge", "Ge", "Ge", "Ge", "Ge", "Ge", "Ge", "Ge", "Ge", "Ge", "Ge", "Ge", "Ge", "Ge", "Ge", "Ge", "Ge", "Ge", "Ge", "Ge", "Ge", "Ge", "Ge", "Ge", "Ge", "Ge", "Ge", "Ge", "Ge", "Ge", "Ge", "Ge", "Ge", "Mg", "Ge", "Cu", "Cu", "Mg", "Mg", "Cu", "Mg", "Cu", "Mg", "Cu", "Cu", "Cu", "Cu", "Cu", "Cu", "Mg", "Mg", "Cu", "Cu", "Mg", "Mg", "Cu", "Cu", "Cu", "Cu", "Cu", "Cu", "Cu", "Cu", "Mg", "Mg", "Mg", "Mg", "Cu", "Cu", "Cu", "Cu", "Cu", "Cu", "Cu", "Cu", "Mg", "Mg", "Mg", "Mg", "Cu", "Cu", "Cu", "Cu"], "cartesian_positions_angstrom": [[2.323, 5.863, -16.758], [-2.699, 3.042, -16.742], [-6.722, 5.852, -16.725], [-1.667, 8.724, -16.702], [-4.198, 7.276, -16.673], [-0.165, 4.458, -16.672], [-2.176, 5.871, -16.658], [1.832, 3.025, -16.647], [-0.187, 2.296, -15.488], [-4.153, 9.411, -15.475], [-4.229, 5.132, -15.458], [-0.159, 6.613, -15.425], [-2.682, 7.323, -14.352], [-1.65, 4.452, -14.325], [-5.806, 7.159, -14.298], [1.394, 4.452, -14.3], [-2.113, 1.648, -14.267], [3.773, 5.834, -14.232], [-6.238, 4.475, -14.137], [-4.145, 3.062, -14.045], [-4.117, 5.304, -12.917], [-0.075, 6.6, -12.568], [-3.991, 10.098, -12.245], [-1.838, 8.671, -12.094], [-5.952, 8.523, -12.062], [-0.081, 4.075, -11.932], [-2.619, 3.421, -11.676], [-3.968, 5.697, -10.257], [0.004, 0.085, -10.13], [1.942, 7.103, -10.105], [-5.974, 7.135, -10.052], [-1.961, 7.162, -10.048], [0.009, 5.605, -9.938], [-3.999, 4.311, -8.109], [-4.008, 9.995, -8.09], [-2.053, 2.783, -8.046], [-5.992, 8.521, -8.023], [-2.003, 8.561, -8.022], [-0.036, 4.181, -7.965], [-2.007, 7.095, -6.02], [-6.02, 7.095, -6.02], [2.007, 7.095, -6.02], [-4.013, 5.676, -6.02], [-8.027, 5.676, -6.02], [0.0, 5.676, -6.02], [-4.013, 4.257, -4.013], [-4.013, 9.932, -4.013], [0.0, 4.257, -4.013], [-2.007, 8.514, -4.013], [-6.02, 8.514, -4.013], [-2.007, 2.838, -4.013], [-2.007, 7.095, -2.007], [-6.02, 7.095, -2.007], [2.007, 7.095, -2.007], [-4.013, 5.676, -2.007], [-8.027, 5.676, -2.007], [0.0, 5.676, -2.007], [-4.013, 4.257, 0.0], [-4.013, 9.932, 0.0], [0.0, 4.257, 0.0], [-2.007, 8.514, 0.0], [-6.02, 8.514, 0.0], [-2.007, 2.838, 0.0], [-2.007, 7.095, 2.007], [-6.02, 7.095, 2.007], [2.007, 7.095, 2.007], [-4.013, 5.676, 2.007], [-8.027, 5.676, 2.007], [0.0, 5.676, 2.007], [-4.013, 4.257, 4.013], [-4.013, 9.932, 4.013], [0.0, 4.257, 4.013], [-2.007, 8.514, 4.013], [-6.02, 8.514, 4.013], [-2.007, 2.838, 4.013], [-2.007, 7.095, 6.02], [-6.02, 7.095, 6.02], [2.007, 7.095, 6.02], [-4.013, 5.676, 6.02], [-8.027, 5.676, 6.02], [0.0, 5.676, 6.02], [-2.003, 2.887, 7.96], [-4.032, 4.262, 8.024], [0.02, 4.266, 8.033], [-4.024, 9.916, 8.048], [-2.013, 8.489, 8.071], [-6.026, 8.47, 8.096], [-1.979, 1.45, 9.907], [0.041, 5.697, 10.052], [-4.044, 5.669, 10.046], [-4.021, 11.33, 10.07], [-2.027, 7.126, 10.164], [-6.034, 7.112, 10.199], [-1.949, 2.946, 11.844], [-4.14, 4.34, 12.125], [0.301, 4.37, 12.181], [-4.189, 10.038, 12.205], [-2.095, 8.518, 12.362], [-5.971, 8.212, 12.539], [-1.933, 5.705, 12.724], [2.212, 6.679, 13.341], [0.113, 5.838, 14.325], [-3.865, 8.779, 14.356], [-7.399, 5.914, 14.457], [-4.359, 5.973, 14.47], [2.159, 4.493, 14.478], [-3.504, 3.006, 14.516], [-1.882, 7.401, 14.535], [-0.384, 3.114, 14.582], [-5.898, 8.022, 15.538], [-1.894, 5.221, 15.6], [-1.913, 9.52, 15.66], [2.089, 6.664, 15.706], [-5.902, 5.953, 16.838], [-3.899, 4.515, 16.853], [-4.405, 10.182, 16.888], [-3.398, 7.361, 16.88], [0.126, 1.685, 16.885], [-1.895, 3.117, 16.899], [0.638, 4.525, 16.911], [-0.413, 7.316, 16.913], [2.124, 6.651, 18.126], [-1.888, 9.506, 18.121], [-1.903, 5.229, 18.106], [-5.899, 8.066, 18.088], [0.111, 5.933, 19.346], [-3.898, 8.776, 19.327], [-1.895, 7.36, 19.335], [2.121, 4.514, 19.343], [-7.41, 5.936, 19.336], [-3.399, 3.097, 19.34], [-0.387, 3.097, 19.344], [-4.406, 5.937, 19.327], [-1.898, 5.227, 20.56], [-5.906, 8.062, 20.562], [-1.898, 9.483, 20.575], [2.123, 6.646, 20.572], [-3.9, 4.518, 21.796], [0.115, 1.678, 21.806], [-5.907, 5.935, 21.799], [-1.893, 3.1, 21.801], [0.621, 4.513, 21.805], [-3.398, 7.36, 21.796], [-0.393, 7.349, 21.793], [-4.401, 10.19, 21.812], [-1.902, 9.478, 23.034], [2.104, 6.631, 23.024], [-5.893, 8.068, 23.029], [-1.877, 5.248, 23.008]]}, "structure_relaxed_in_r2scan": {"lattice_angstrom": [[4.013, 5.676, 0.0], [-8.027, 5.676, 0.0], [-1.725, 2.894, 40.979]], "species": ["Mg", "Mg", "Mg", "Mg", "Cu", "Cu", "Cu", "Cu", "Cu", "Cu", "Cu", "Cu", "Mg", "Mg", "Mg", "Mg", "Ge", "Cu", "Cu", "Cu", "Ge", "Mg", "Ge", "Ge", "Ge", "Ge", "Mg", "Ge", "Ge", "Ge", "Ge", "Ge", "Ge", "Ge", "Ge", "Ge", "Ge", "Ge", "Ge", "Ge", "Ge", "Ge", "Ge", "Ge", "Ge", "Ge", "Ge", "Ge", "Ge", "Ge", "Ge", "Ge", "Ge", "Ge", "Ge", "Ge", "Ge", "Ge", "Ge", "Ge", "Ge", "Ge", "Ge", "Ge", "Ge", "Ge", "Ge", "Ge", "Ge", "Ge", "Ge", "Ge", "Ge", "Ge", "Ge", "Ge", "Ge", "Ge", "Ge", "Ge", "Ge", "Ge", "Ge", "Ge", "Ge", "Ge", "Ge", "Ge", "Ge", "Ge", "Ge", "Ge", "Ge", "Ge", "Ge", "Ge", "Ge", "Ge", "Ge", "Mg", "Ge", "Cu", "Cu", "Mg", "Mg", "Cu", "Mg", "Cu", "Mg", "Cu", "Cu", "Cu", "Cu", "Cu", "Cu", "Mg", "Mg", "Cu", "Cu", "Mg", "Mg", "Cu", "Cu", "Cu", "Cu", "Cu", "Cu", "Cu", "Cu", "Mg", "Mg", "Mg", "Mg", "Cu", "Cu", "Cu", "Cu", "Cu", "Cu", "Cu", "Cu", "Mg", "Mg", "Mg", "Mg", "Cu", "Cu", "Cu", "Cu"], "cartesian_positions_angstrom": [[2.329, 5.854, -16.764], [-2.681, 3.063, -16.758], [-6.719, 5.862, -16.727], [-1.666, 8.734, -16.716], [-4.193, 7.27, -16.664], [-0.165, 4.459, -16.683], [-2.165, 5.874, -16.656], [1.833, 3.033, -16.663], [-0.182, 2.283, -15.514], [-4.149, 9.414, -15.489], [-4.23, 5.128, -15.437], [-0.146, 6.62, -15.435], [-2.676, 7.327, -14.362], [-1.635, 4.443, -14.306], [-5.808, 7.16, -14.324], [1.402, 4.424, -14.297], [-2.104, 1.66, -14.303], [3.773, 5.825, -14.198], [-6.253, 4.458, -14.116], [-4.16, 3.046, -14.014], [-4.141, 5.29, -12.894], [-0.011, 6.601, -12.518], [-4.011, 10.087, -12.21], [-1.825, 8.69, -12.038], [-5.962, 8.498, -12.065], [-0.079, 4.067, -11.904], [-2.592, 3.422, -11.639], [-4.003, 5.712, -10.21], [-0.001, 0.071, -10.107], [1.935, 7.075, -10.087], [-6.009, 7.148, -10.025], [-1.966, 7.132, -10.011], [0.005, 5.593, -9.908], [-3.998, 4.278, -8.088], [-4.012, 9.987, -8.073], [-2.046, 2.77, -8.044], [-5.999, 8.534, -8.008], [-2.013, 8.555, -8.013], [-0.047, 4.177, -7.953], [-2.007, 7.095, -6.02], [-6.02, 7.095, -6.02], [2.007, 7.095, -6.02], [-4.013, 5.676, -6.02], [-8.027, 5.676, -6.02], [0.0, 5.676, -6.02], [-4.013, 4.257, -4.013], [-4.013, 9.932, -4.013], [0.0, 4.257, -4.013], [-2.007, 8.514, -4.013], [-6.02, 8.514, -4.013], [-2.007, 2.838, -4.013], [-2.007, 7.095, -2.007], [-6.02, 7.095, -2.007], [2.007, 7.095, -2.007], [-4.013, 5.676, -2.007], [-8.027, 5.676, -2.007], [0.0, 5.676, -2.007], [-4.013, 4.257, 0.0], [-4.013, 9.932, 0.0], [0.0, 4.257, 0.0], [-2.007, 8.514, 0.0], [-6.02, 8.514, 0.0], [-2.007, 2.838, 0.0], [-2.007, 7.095, 2.007], [-6.02, 7.095, 2.007], [2.007, 7.095, 2.007], [-4.013, 5.676, 2.007], [-8.027, 5.676, 2.007], [0.0, 5.676, 2.007], [-4.013, 4.257, 4.013], [-4.013, 9.932, 4.013], [0.0, 4.257, 4.013], [-2.007, 8.514, 4.013], [-6.02, 8.514, 4.013], [-2.007, 2.838, 4.013], [-2.007, 7.095, 6.02], [-6.02, 7.095, 6.02], [2.007, 7.095, 6.02], [-4.013, 5.676, 6.02], [-8.027, 5.676, 6.02], [0.0, 5.676, 6.02], [-2.0, 2.876, 7.952], [-4.02, 4.257, 8.014], [0.014, 4.262, 8.02], [-4.016, 9.926, 8.04], [-2.007, 8.505, 8.046], [-6.022, 8.493, 8.076], [-1.986, 1.443, 9.9], [0.031, 5.686, 10.027], [-4.03, 5.677, 10.016], [-4.023, 11.337, 10.057], [-2.015, 7.134, 10.117], [-6.03, 7.107, 10.149], [-1.987, 2.952, 11.812], [-4.155, 4.348, 12.098], [0.24, 4.322, 12.108], [-4.152, 10.036, 12.186], [-2.095, 8.493, 12.324], [-5.974, 8.236, 12.465], [-1.937, 5.707, 12.714], [2.243, 6.74, 13.369], [0.119, 5.832, 14.283], [-3.856, 8.795, 14.375], [-7.393, 5.931, 14.432], [-4.356, 5.981, 14.479], [2.168, 4.496, 14.455], [-3.502, 3.018, 14.521], [-1.87, 7.411, 14.532], [-0.366, 3.127, 14.605], [-5.884, 8.045, 15.552], [-1.866, 5.236, 15.617], [-1.905, 9.537, 15.655], [2.059, 6.644, 15.726], [-5.904, 5.963, 16.831], [-3.885, 4.532, 16.861], [-4.404, 10.198, 16.886], [-3.388, 7.364, 16.861], [0.119, 1.677, 16.89], [-1.89, 3.121, 16.909], [0.64, 4.531, 16.917], [-0.396, 7.324, 16.91], [2.124, 6.638, 18.119], [-1.874, 9.505, 18.115], [-1.886, 5.227, 18.121], [-5.91, 8.07, 18.082], [0.12, 5.943, 19.367], [-3.904, 8.76, 19.322], [-1.891, 7.357, 19.336], [2.119, 4.511, 19.366], [-7.421, 5.934, 19.351], [-3.401, 3.092, 19.342], [-0.386, 3.085, 19.358], [-4.403, 5.948, 19.324], [-1.897, 5.228, 20.573], [-5.906, 8.056, 20.574], [-1.904, 9.474, 20.573], [2.142, 6.644, 20.576], [-3.908, 4.511, 21.793], [0.12, 1.688, 21.841], [-5.909, 5.925, 21.809], [-1.901, 3.097, 21.804], [0.625, 4.507, 21.82], [-3.41, 7.364, 21.799], [-0.391, 7.342, 21.808], [-4.411, 10.198, 21.827], [-1.908, 9.482, 23.048], [2.101, 6.635, 23.036], [-5.892, 8.051, 23.07], [-1.879, 5.24, 23.011]]}}], "notes_on_the_results": {"notes": ["in its cell the two crystals have mixed, so the interface isn't abrupt: the barrier there is that of the mixed layer found, and not of the contact's own crystal and face, and the interface energy includes the heat of that reaction, as far as this thin cell and short search let it go", "the search could add or remove atoms at the chemical potentials given, as if from a reservoir, and the interface energy includes what that gained; had the two crystals been their only source, with pure elements left over, the same cells would give 0.79 J/m², or less if those elements reacted in turn"]}, "run_times": ["structure search with the learned potential PET-MAD (149 atoms): 938 s on 16 vCPUs (AMD EPYC).", "r²SCAN relaxation in our DFT code (149 atoms): 272 s on 16 vCPUs (Intel Xeon).", "r²SCAN single point in our DFT code (149 atoms): 4,433 s on 16 vCPUs (AMD EPYC)."]}